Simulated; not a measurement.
{"formula": "Na2TiV2O6", "space_group": "C2/m", "property": "orbital make-up of the electronic states", "method": {"name": "r²SCAN+U (U = 1.4 eV on Ti and 1 eV on V), with Löwdin's projections of the states", "program": "our DFT code", "known_error": "In our tests on eleven compounds of Cr to Ni, VASP's U, which acts on other orbitals than our DFT code's, gave the d states 1 to 9 points more of the valence edge, in one made the lowest empty state another band's, and moved the d states' centre up by up to 0.4 eV and the anion's p down by up to 0.6 in the five where those were compared, while another choice of orbitals often changes a share by 10 to 60% of itself."}, "notes": ["Our DFT code projects the states on free atoms' orbitals, made orthogonal by Löwdin's method, and our own script averages over energy, so counts and shares are approximate.", "A shell's centre is the mean energy of the middle 80% of its filled states, over all its element's atoms, and its marks are the means around their 10% and 90% points. Its count includes its share of the bonds, so a formally empty shell has one too.", "What a shell has below the lowest energy that is counted, as in the 2s bands of N, O and F, is left out, so its count can be short.", "Energies are from the valence-band top, and states are counted down to −12 eV. A shell may have gaps between its marks, so its centre is a mean and needn't be a level. Weight in a distant band can pull a mark far out, and the centre too.", "The U lowers the filled states of the shell that it acts on and raises the empty ones, so these figures depend on its size.", "The shares of the highest filled and the lowest empty state are means over any states that are degenerate with them. Those within 0.3 eV can differ, since a flatter band nearby can outweigh that state.", "The rest of the states lies in shells that aren't named, such as most elements' outer s, or in no orbital, as between the atoms. Most metals' empty p shells aren't projected on, so their neighbours' counts and shares take in part of that weight.", "The remaining notes are on the crystal's structure and ground state.", "In our tests on oxides, the gap in r²SCAN with a U missed measured ones by 0.5 eV on average, and was about as often too wide as too narrow.", "r²SCAN+U can choose the wrong magnetic order, or give one to a crystal that really has none."], "caution": "The crystal's structure or ground state is in some doubt; see the notes after the results.", "values": {"filled_shells": {"Ti 3d": {"electrons_per_atom": 1.9, "centre_eV": -5.04, "lower_mark_eV": -6.1, "upper_mark_eV": -3.2}, "V 3d": {"electrons_per_atom": 3.1, "centre_eV": -2.46, "lower_mark_eV": -5.7, "upper_mark_eV": -0.2}, "O 2p": {"electrons_per_atom": 5.0, "centre_eV": -4.22, "lower_mark_eV": -5.8, "upper_mark_eV": -2.7}}, "shares_within_0.3_eV_of_the_valence_band_top_percent": {"V 3d": 74, "O 2p": 23, "Ti 3d": 1, "the rest": 2}, "shares_within_0.3_eV_of_the_conduction_band_bottom_percent": {"V 3d": 69, "Ti 3d": 17, "O 2p": 12, "the rest": 2}, "shares_of_the_highest_filled_state_percent": {"V 3d": 67, "O 2p": 32, "the rest": 1}, "shares_of_the_lowest_empty_state_percent": {"V 3d": 66, "Ti 3d": 21, "O 2p": 10, "the rest": 3}}, "structure": {"cell": {"a": 5.207, "b": 8.849, "c": 5.748, "beta": 108.15}, "sites": [["Na", "4g", 0, 0.1706, 0], ["Ti", "2c", 0, 0, 0.5], ["V", "4h", 0, 0.3347, 0.5], ["O", "4i", 0.2587, 0, 0.3098], ["O", "8j", 0.2195, 0.1663, 0.6924]], "relaxed_in": "r²SCAN+U (U = 1.4 eV on Ti and 1 eV on V)", "starting_structure": "a calculated one from the Alexandria database"}, "ground_state": {"method": "r²SCAN+U", "program": "our DFT code", "energy_above_hull_meV_per_atom": 6, "magnetic_order": "antiferromagnetic"}, "notes_on_the_results": {"notes": ["The remaining notes are on the crystal's structure and ground state.", "The electrons with a U may settle in several states, and this is the lowest that a search found in this cell."]}, "run_times": {"this_property": ["Our DFT code, r²SCAN+U single point with density of states (22 atoms, 80 k-points, 704-point k-mesh for the density of states, spin-polarised): 34 s on 16 vCPUs (AMD EPYC)."]}}